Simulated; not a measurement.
{"formula": "Be2CoBr6", "space_group": "C2/c", "property": "effective masses", "method": {"name": "r²SCAN+U+rVV10 without spin–orbit coupling or phonons, as the bare bands' conductivity masses, averaged over each edge's carriers at 300 K", "program": "The DFT code and BoltzTraP2 26.3.1"}, "notes": ["A carrier's mass is the harmonic mean over directions.", "The distance to the next band is the least at one k-point, among the states within 0.1 eV of the edge.", "The moments are held in their order, which a real crystal may have lost at 300 K. Another order, even of nearly the same energy, can halve or double a heavy mass.", "Values are capped at 50 mₑ. A heavier mass is only rough, and the interpolation's noise can make it far too light.", "These masses can depend strongly on the U, and with the same U two codes differed by a quarter in one of our tests. Real carriers in such a crystal may hop as small polarons, which are left out.", "Coordinates of k are in the reciprocal axes of the conventional cell.", "The remaining notes are on the crystal's structure and ground state.", "In our tests on five chlorides and bromides, the gap in r²SCAN with a U was up to 1.5 eV too narrow.", "r²SCAN+U+rVV10 can choose the wrong magnetic order, or give one to a crystal that really has none."], "caution": "Some of these results are doubtful; see the notes after them.", "values": {"electron_mass_mₑ": "over 50", "electron_masses_by_direction_mₑ": {"at 27° from the normal to the ab plane": "over 50", "along b": "over 50", "at 7° from [10−1]": "over 50"}, "electron_density_of_states_mass_mₑ": 23, "effective_density_of_conduction_states_at_300_K_per_cm3": 2.7e+21, "conduction_bottom_at": "zone-boundary point k = (1, 0, −0.5)", "distance_to_the_next_conduction_band_of_its_spin_eV": 0.04, "hole_mass_mₑ": 3.9, "hole_masses_by_direction_mₑ": {"normal to the bc plane": 2.3, "along b": 3.8, "along c": 14}, "hole_density_of_states_mass_mₑ": 8.1, "effective_density_of_valence_states_at_300_K_per_cm3": 5.7e+20, "valence_top_at": "near k = (0.36, 0.07, −0.07)", "distance_to_the_next_valence_band_of_its_spin_eV": 0.08}, "structure": {"cell": {"a": 13.025, "b": 12.972, "c": 6.112, "beta": 113.83}, "sites": [["Be", "8f", 0.2109, 0.079, 0.3187], ["Co", "4e", 0, 0.2984, 0.25], ["Br", "8f", 0.1105, 0.403, 0.5966], ["Br", "8f", 0.1214, 0.21, 0.0983], ["Br", "8f", 0.1605, 0.0675, 0.6174]], "relaxed_in": "r²SCAN+U+rVV10 (U = 2.3 eV on Co)", "starting_structure": "a calculated one from the Alexandria database"}, "ground_state": {"method": "r²SCAN+U+rVV10", "program": "dft", "energy_above_hull_meV_per_atom": 34, "magnetic_order": "antiferromagnetic"}, "notes_on_the_results": {"notes": ["Electrons, whose edge lies at the zone-boundary point k = (1, 0, −0.5): 110 mₑ at 27° from the normal to the ab plane, 160 along b and 270 at 7° from [10−1], with a harmonic mean of 160. Their density-of-states mass, with all bands and valleys, is 22.5 mₑ. At the edge's own wavevector, the next band of its spin lies 0.07 eV higher. Among the states within 0.1 eV of the edge, that vertical distance falls to about 0.04 eV.", "The remaining notes are on the crystal's structure and ground state.", "The crystal's relaxation moved far from the starting structure."], "on_the_method": {"known_error": "We have no test on magnets or on bands as narrow as its electrons' and holes', whose masses depend strongly on the functional and the U, and whose real carriers often hop as small polarons."}}, "run_times": {"this_property": ["r²SCAN+U+rVV10 single point with band energies, 6 runs (18 atoms, 90 k-points, spin-polarised): from 27 s (bands at 1 k-point) to 2.5 min (bands at 272 k-points) on 16 vCPUs (Intel Xeon), summing to 11 min.", "BoltzTraP2, band interpolation and Boltzmann transport (18 atoms, 18 bands, 537 irreducible k-points): 8 s on 4 vCPUs (AMD EPYC).", "Together these used 2.9 vCPU-hours."]}}